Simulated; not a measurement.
{"series": "CCHCHCHC* → CCHCHCC* + H* on NiAl(110)", "what_changes": "the layer that covers the face", "about": "These values are gathered from the members' own records, and the series may have further members that aren't given here. A pair of members is compared in the methods that have both. The methods disagree on it if two put it in opposite orders, each by more than any stated margin, and it's otherwise too close to tell if one is within that margin. Signs are counted likewise. A percentage is null where the mean size is within the margin. Agreement between methods doesn't show that they're right.", "quantities": [{"quantity": "the top above the reactants, in eV", "methods_and_checks": ["Plane-wave PAW DFT. rev-vdW-DF2 made the structures and vibrations, from starts that learned potentials proposed, and r²SCAN+rVV10, optB88-vdW and RPBE are single points on those structures. optB88-vdW is close kin to rev-vdW-DF2, so their agreement shows little. RPBE has no dispersion, so it binds large fragments too weakly, to the slab and to each other. A star marks what is adsorbed. Energies are electronic, with no zero-point energy unless they say so. PET-MAD ran with D3 dispersion. A covered cell keeps its whole layer, and no barrier to getting through that is counted. Against 15 barriers of small molecules on Ru, Rh, Ir and NiAl, derived from measurements (three are those of functionals that match molecular beams, one of them RPBE), the mean absolute error was 0.41 eV (46% of the mean size) in rev-vdW-DF2, 0.50 (55%) in r²SCAN+rVV10, 0.35 (39%) in optB88-vdW and 0.16 (18%) in RPBE. On average rev-vdW-DF2 put the 7 from the gas 0.56 eV (77%) too low, the 5 splittings on the surface 0.29 eV (31%) too low and the 3 recombinations 0.28 eV (22%) too high. In rev-vdW-DF2, 29 differences between them of over 0.2 eV (0.87 on average) were 58% off, and 86% had the right sign. So rev-vdW-DF2 missed our pass mark (0.2 eV and 25%, with differences under 50% off and 85% right in sign). RPBE met it. Trends between faces are barely tested. No measured case had a halogen, a precursor or a large ligand, or was on Mo or a silicide. That check is of clean faces. Among spectators only two values were checked, water's binding among O on Ru and CO's barrier to burning among O on Rh (with 0.44 of a layer, against the measured 0.5), and the mean absolute error was 0.18 eV (20% of the mean size) in rev-vdW-DF2, 0.33 (37%) in r²SCAN+rVV10, 0.18 (21%) in optB88-vdW and 0.27 (30%) in RPBE. These are too few for a pass."], "members": [{"member": "none", "rev-vdW-DF2": 2.03, "r²SCAN+rVV10": 2.03, "optB88-vdW": 2.14, "RPBE": 2.31}, {"member": "O*, 8 in the cell, or 8.5 a nm²", "note": "Its own record lists doubts. ", "rev-vdW-DF2": 2.5, "r²SCAN+rVV10": 2.63, "optB88-vdW": 2.43, "RPBE": 2.79}], "agreement": {"margin": 0.05, "all methods but RPBE": {"on_each_member's_sign": {"agree": 2, "disagree": 0}, "on_each_pair's_order": {"agree": 1, "disagree": 0}}, "all methods": {"on_each_member's_sign": {"agree": 2, "disagree": 0}, "on_each_pair's_order": {"agree": 1, "disagree": 0}}, "r²SCAN+rVV10 against rev-vdW-DF2": {"on_each_member's_sign": {"agree": 2, "disagree": 0}, "on_each_pair's_order": {"agree": 1, "disagree": 0}, "mean_difference": 0.065, "mean_absolute_difference_as_percent_of_the_mean_size": 2.9, "mean_absolute_difference_in_changes_between_members_as_percent_of_their_mean_size": 27.7}, "optB88-vdW against rev-vdW-DF2": {"on_each_member's_sign": {"agree": 2, "disagree": 0}, "on_each_pair's_order": {"agree": 1, "disagree": 0}, "mean_difference": 0.02, "mean_absolute_difference_as_percent_of_the_mean_size": 4.0, "mean_absolute_difference_in_changes_between_members_as_percent_of_their_mean_size": 38.3}, "RPBE against rev-vdW-DF2": {"on_each_member's_sign": {"agree": 2, "disagree": 0}, "on_each_pair's_order": {"agree": 1, "disagree": 0}, "mean_difference": 0.285, "mean_absolute_difference_as_percent_of_the_mean_size": 12.6, "mean_absolute_difference_in_changes_between_members_as_percent_of_their_mean_size": 2.1}}}]}